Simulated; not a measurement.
{"material": "Bi(0001) on TiN(110) (rock salt structure)", "family": "metal films on conducting carbides and nitrides", "design": {"metal": "Bi(0001)", "substrate": "TiN(110)"}, "interface": "Bi(0001) on TiN(110) (rock salt structure)", "metal_structure": "α-arsenic", "model": "A clean film on a clean face, at 0 K. It is strained to a common cell with at least six of its atoms to a layer, and never to a smaller one or a multiple of that, even where the two lattices match, so it usually meets the face at many different sites. The work of adhesion is the work to part them, or twice the metal's surface energy if that is less. The contact angle follows from it by the Young–Dupré equation.", "method": "r²SCAN+rVV10 with PAW at 450 eV, in the DFT code. The learned potential PET-MAD searched for the face's reconstruction and the film's placing, and DFT relaxed the lowest that it found, with the ceramic's lower half held and the film's outer layers rigid. There is no dipole correction. Each material's crystal and surface energy, and an insulator's band edges, were calculated once beforehand, and aren't among this design's timed runs.", "check_against_measurements": {"summary": "The work of adhesion was compared with published wetting, mostly read at second hand (Samsonov 1980, Xiao 1996, Nicholas 1998, Frage 2002, and others). Nearly all is of liquid drops, whose works were divided by 0.78, the median ratio of the liquids' measured tensions to the calculated surface energies. Only six pairs on these crystals were scored, too few for a verdict. Changes between Ag, Cu, Co and Ni on TiN were 0.89 J/m² off, against 1.68 for predicting none. The one change of substrate was 2.7 J/m² off, against a single doubtful angle for Co on ZrN, so the least change is supported only for a change of metal. On TiN and TiC, Ag, Cu, Co and Sn came out 0.5 to 1.2 J/m² too high. Pairs that reacted in the laboratory or were disputed were left out, though some are allowed here, such as Co on TiC. The angle was not scored, and the height is unchecked. Those six are all on the rock salt structure. Two that were found later, Cu on Mo₂C and Ag on Ti₂SnC, were missed by 0.1 and 0.2 J/m². The second was calculated to wet fully, so its value is just twice silver's surface energy. The other structures are unchecked, as are films of Sb, Bi and compounds.", "properties": {"work of adhesion": {"bar": "missed, with an error in a change of 1.30 J/m² where at most 0.45 was allowed, on 4 independent changes where 8 were needed", "least_change_taken_as_resolved": "1.5 J/m²"}}}, "warnings": ["There is no spin–orbit coupling, which weakens the bonds of metallic bismuth, and lowers the conduction edge of a compound of lead or bismuth."], "work_of_adhesion_J_per_m2": 0.62, "work_to_part_J_per_m2": 1.11, "work_to_part_before_sides_relax_J_per_m2": 1.28, "work_to_part_by_PET_MAD_J_per_m2": 0.8, "given_back_as_sides_relax_J_per_m2": {"film": 0.09, "ceramic": 0.07}, "contact_angle_degrees": 0, "metal_surface_energy_J_per_m2": 0.31, "ceramic_surface_energy_mean_of_both_faces_J_per_m2": 3.23, "first_layer_above_highest_ceramic_atom_angstrom": 2.64, "first_layer_to_nearest_ceramic_atom": {"Bi–Ti": {"least_angstrom": 2.88, "mean_angstrom": 2.92, "film_atoms": 6, "film_atoms_near_the_least": 6, "near_means_within_angstrom": 0.35}, "Bi–N": {"least_angstrom": 3.08, "mean_angstrom": 3.16, "film_atoms": 6, "film_atoms_near_the_least": 6, "near_means_within_angstrom": 0.35}}, "in_the_top_angstrom_of_a_cell_of_the_bare_face": "1 N and 1 Ti", "area_angstrom2": 101.0, "film_principal_strains": [0.0175, -0.0654], "angle_as_laid_between_film_shortest_in_plane_bond_and_face_shortest_repeat_degrees": 27.9, "k_mesh": [6, 1, 1], "crystals": ["Bi is indexed in R-3m, with a = 4.521 Å, c = 12.034 Å, as DFT relaxed it. It started from the Crystallography Open Database's entry 9009658, which PET-MAD relaxed first."], "structure_relaxed_by_PET_MAD": {"cell_angstrom": [[0.0, 4.225, 0.0], [-23.901, 0.0, 0.0], [0.0, 0.0, 30.984]], "elements": ["Ti", "Ti", "Ti", "Ti", "Ti", "Ti", "Ti", "Ti", "N", "N", "N", "N", "N", "N", "N", "N", "Ti", "Ti", "Ti", "Ti", "Ti", "Ti", "Ti", "Ti", "N", "N", "N", "N", "N", "N", "N", "N", "Ti", "Ti", "Ti", "Ti", "Ti", "Ti", "Ti", "Ti", "N", "N", "N", "N", "N", "N", "N", "N", "Ti", "Ti", "Ti", "Ti", "Ti", "Ti", "Ti", "Ti", "N", "N", "N", "N", "N", "N", "N", "N", "Ti", "Ti", "Ti", "Ti", "Ti", "Ti", "Ti", "Ti", "N", "N", "N", "N", "N", "N", "N", "N", "Ti", "Ti", "Ti", "Ti", "Ti", "Ti", "Ti", "Ti", "N", "N", "N", "N", "N", "N", "N", "N", "Bi", "Bi", "Bi", "Bi", "Bi", "Bi", "Bi", "Bi", "Bi", "Bi", "Bi", "Bi", "Bi", "Bi", "Bi", "Bi", "Bi", "Bi", "Bi", "Bi", "Bi", "Bi", "Bi", "Bi", "Bi", "Bi", "Bi", "Bi", "Bi", "Bi", "Bi", "Bi", "Bi", "Bi", "Bi", "Bi"], "positions_angstrom": [[-19.42, 2.112, 5.639], [-16.432, 2.112, 5.639], [-13.444, 2.112, 5.639], [-10.457, 2.112, 5.639], [-7.469, 2.112, 5.639], [-4.482, 2.112, 5.639], [-1.494, 2.112, 5.639], [-22.407, 2.112, 5.639], [-19.42, 0.001, 5.5], [-16.432, 0.001, 5.5], [-13.445, 0.001, 5.5], [-10.457, 0.001, 5.5], [-7.469, 0.001, 5.5], [-4.482, 0.001, 5.5], [-1.494, 0.001, 5.5], [-22.408, 0.001, 5.5], [-20.914, 4.225, 6.86], [-17.927, 4.225, 6.86], [-14.939, 4.225, 6.86], [-11.951, 4.225, 6.86], [-8.964, 4.225, 6.86], [-5.976, 4.225, 6.86], [-2.988, 4.225, 6.86], [-0.001, 4.225, 6.86], [-20.914, 2.112, 6.949], [-17.926, 2.112, 6.949], [-14.938, 2.112, 6.949], [-11.951, 2.112, 6.949], [-8.963, 2.112, 6.949], [-5.975, 2.112, 6.949], [-2.988, 2.112, 6.949], [-0.0, 2.112, 6.949], [-19.42, 2.113, 8.447], [-16.432, 2.113, 8.447], [-13.444, 2.113, 8.447], [-10.457, 2.113, 8.447], [-7.469, 2.113, 8.447], [-4.482, 2.113, 8.447], [-1.494, 2.113, 8.447], [-22.407, 2.113, 8.447], [-19.42, 0.0, 8.447], [-16.432, 0.0, 8.447], [-13.444, 0.0, 8.447], [-10.457, 0.0, 8.447], [-7.469, 0.0, 8.447], [-4.482, 0.0, 8.447], [-1.494, 0.0, 8.447], [-22.407, 0.0, 8.447], [-20.915, 0.001, 9.991], [-17.927, 0.001, 9.963], [-14.941, 0.005, 9.939], [-11.954, 0.001, 9.962], [-8.966, 0.002, 9.992], [-5.975, 0.002, 9.959], [-2.99, -0.002, 9.941], [-0.004, 0.002, 9.96], [-20.913, 2.113, 9.954], [-17.932, 2.113, 9.945], [-14.938, 2.116, 9.935], [-11.944, 2.113, 9.944], [-8.964, 2.114, 9.955], [-5.981, 2.114, 9.943], [-2.987, 2.11, 9.936], [0.006, 2.114, 9.943], [-19.437, 2.11, 11.552], [-16.45, 2.117, 11.519], [-13.432, 2.115, 11.519], [-10.447, 2.111, 11.553], [-7.487, 2.116, 11.549], [-4.498, 2.107, 11.52], [-1.483, 2.108, 11.52], [-22.397, 2.114, 11.548], [-19.427, 4.22, 11.491], [-16.439, 4.228, 11.469], [-13.442, 4.227, 11.47], [-10.45, 4.222, 11.493], [-7.478, 4.228, 11.488], [-4.485, 4.22, 11.469], [-1.495, 4.22, 11.472], [-22.4, 4.225, 11.489], [-20.914, 4.225, 12.89], [-17.956, 4.231, 12.812], [-14.944, 4.22, 12.759], [-11.924, 4.231, 12.813], [-8.959, 4.222, 12.894], [-6.006, 4.217, 12.804], [-2.992, 4.225, 12.768], [0.026, 4.211, 12.807], [-20.917, 2.107, 12.911], [-17.917, 2.084, 12.879], [-14.938, 2.169, 12.846], [-11.962, 2.078, 12.871], [-8.964, 2.124, 12.912], [-5.966, 2.144, 12.874], [-2.987, 2.061, 12.849], [-0.01, 2.151, 12.869], [-38.8, 4.876, 15.546], [-34.727, 3.691, 15.499], [-30.875, 4.793, 15.457], [-26.84, 3.617, 15.578], [-22.763, 4.787, 15.46], [-42.838, 3.667, 15.489], [-40.23, 2.788, 17.143], [-36.217, 5.75, 17.075], [-32.234, 2.724, 17.102], [-28.296, 5.711, 17.156], [-24.231, 2.74, 17.059], [-44.214, 5.746, 17.123], [-42.142, 5.42, 19.86], [-38.158, 3.307, 19.86], [-34.175, 5.42, 19.86], [-30.192, 3.307, 19.86], [-26.208, 5.42, 19.86], [-22.224, 3.307, 19.86], [-39.486, 5.42, 21.473], [-35.503, 3.307, 21.473], [-31.519, 5.42, 21.473], [-27.536, 3.307, 21.473], [-23.552, 5.42, 21.473], [-43.47, 3.307, 21.473], [-40.814, 3.307, 23.871], [-36.831, 5.42, 23.871], [-32.847, 3.307, 23.871], [-28.864, 5.42, 23.871], [-24.88, 3.307, 23.871], [-44.798, 5.42, 23.871], [-42.142, 5.42, 25.484], [-38.158, 3.307, 25.484], [-34.175, 5.42, 25.484], [-30.192, 3.307, 25.484], [-26.208, 5.42, 25.484], [-22.224, 3.307, 25.484]]}, "structure_relaxed_by_DFT": {"cell_angstrom": [[0.0, 4.225, 0.0], [-23.901, 0.0, 0.0], [0.0, 0.0, 30.984]], "elements": ["Ti", "Ti", "Ti", "Ti", "Ti", "Ti", "Ti", "Ti", "N", "N", "N", "N", "N", "N", "N", "N", "Ti", "Ti", "Ti", "Ti", "Ti", "Ti", "Ti", "Ti", "N", "N", "N", "N", "N", "N", "N", "N", "Ti", "Ti", "Ti", "Ti", "Ti", "Ti", "Ti", "Ti", "N", "N", "N", "N", "N", "N", "N", "N", "Ti", "Ti", "Ti", "Ti", "Ti", "Ti", "Ti", "Ti", "N", "N", "N", "N", "N", "N", "N", "N", "Ti", "Ti", "Ti", "Ti", "Ti", "Ti", "Ti", "Ti", "N", "N", "N", "N", "N", "N", "N", "N", "Ti", "Ti", "Ti", "Ti", "Ti", "Ti", "Ti", "Ti", "N", "N", "N", "N", "N", "N", "N", "N", "Bi", "Bi", "Bi", "Bi", "Bi", "Bi", "Bi", "Bi", "Bi", "Bi", "Bi", "Bi", "Bi", "Bi", "Bi", "Bi", "Bi", "Bi", "Bi", "Bi", "Bi", "Bi", "Bi", "Bi", "Bi", "Bi", "Bi", "Bi", "Bi", "Bi", "Bi", "Bi", "Bi", "Bi", "Bi", "Bi"], "positions_angstrom": [[-19.42, 2.112, 5.639], [-16.432, 2.112, 5.639], [-13.444, 2.112, 5.639], [-10.457, 2.112, 5.639], [-7.469, 2.112, 5.639], [-4.482, 2.112, 5.639], [-1.494, 2.112, 5.639], [-22.407, 2.112, 5.639], [-19.42, 0.001, 5.5], [-16.432, 0.001, 5.5], [-13.445, 0.001, 5.5], [-10.457, 0.001, 5.5], [-7.469, 0.001, 5.5], [-4.482, 0.001, 5.5], [-1.494, 0.001, 5.5], [-22.408, 0.001, 5.5], [-20.914, 4.225, 6.86], [-17.927, 4.225, 6.86], [-14.939, 4.225, 6.86], [-11.951, 4.225, 6.86], [-8.964, 4.225, 6.86], [-5.976, 4.225, 6.86], [-2.988, 4.225, 6.86], [-0.001, 4.225, 6.86], [-20.914, 2.112, 6.949], [-17.926, 2.112, 6.949], [-14.938, 2.112, 6.949], [-11.951, 2.112, 6.949], [-8.963, 2.112, 6.949], [-5.975, 2.112, 6.949], [-2.988, 2.112, 6.949], [-0.0, 2.112, 6.949], [-19.42, 2.113, 8.447], [-16.432, 2.113, 8.447], [-13.444, 2.113, 8.447], [-10.457, 2.113, 8.447], [-7.469, 2.113, 8.447], [-4.482, 2.113, 8.447], [-1.494, 2.113, 8.447], [-22.407, 2.113, 8.447], [-19.42, 0.0, 8.447], [-16.432, 0.0, 8.447], [-13.444, 0.0, 8.447], [-10.457, 0.0, 8.447], [-7.469, 0.0, 8.447], [-4.482, 0.0, 8.447], [-1.494, 0.0, 8.447], [-22.407, 0.0, 8.447], [-20.914, -0.0, 9.994], [-17.925, 0.001, 9.978], [-14.939, 0.002, 9.954], [-11.95, -0.0, 9.969], [-8.965, 0.002, 9.993], [-5.974, 0.002, 9.977], [-2.988, 0.001, 9.954], [0.0, 0.002, 9.969], [-20.912, 2.112, 9.946], [-17.929, 2.111, 9.94], [-14.938, 2.116, 9.93], [-11.948, 2.112, 9.936], [-8.963, 2.114, 9.946], [-5.978, 2.116, 9.939], [-2.988, 2.111, 9.93], [0.002, 2.115, 9.936], [-19.429, 2.109, 11.533], [-16.443, 2.116, 11.531], [-13.436, 2.113, 11.533], [-10.446, 2.113, 11.532], [-7.479, 2.119, 11.531], [-4.492, 2.112, 11.531], [-1.487, 2.115, 11.534], [-22.397, 2.116, 11.529], [-19.423, 4.221, 11.484], [-16.431, 4.228, 11.454], [-13.443, 4.228, 11.454], [-10.454, 4.226, 11.474], [-7.474, 4.233, 11.483], [-4.48, 4.226, 11.454], [-1.493, 4.226, 11.455], [-22.404, 4.228, 11.473], [-20.916, 4.222, 12.868], [-17.936, 4.236, 12.826], [-14.94, 4.215, 12.787], [-11.933, 4.23, 12.816], [-8.965, 4.232, 12.868], [-5.986, 4.216, 12.825], [-2.991, 4.236, 12.789], [0.018, 4.223, 12.814], [-20.915, 2.108, 12.874], [-17.92, 2.089, 12.858], [-14.937, 2.157, 12.822], [-11.957, 2.089, 12.847], [-8.964, 2.122, 12.875], [-5.97, 2.143, 12.854], [-2.987, 2.077, 12.825], [-0.006, 2.141, 12.847], [-38.851, 4.986, 15.566], [-34.877, 3.564, 15.51], [-30.94, 4.957, 15.472], [-26.913, 3.561, 15.596], [-22.905, 4.959, 15.483], [-42.927, 3.543, 15.491], [-40.324, 2.906, 17.127], [-36.294, 5.624, 17.165], [-32.333, 2.878, 17.083], [-28.381, 5.644, 17.159], [-24.326, 2.902, 17.141], [-44.3, 5.624, 17.119], [-42.097, 5.4, 19.761], [-38.114, 3.288, 19.761], [-34.13, 5.4, 19.761], [-30.147, 3.288, 19.761], [-26.163, 5.4, 19.761], [-22.18, 3.288, 19.761], [-39.442, 5.4, 21.374], [-35.458, 3.288, 21.374], [-31.475, 5.4, 21.374], [-27.491, 3.288, 21.374], [-23.508, 5.4, 21.374], [-43.425, 3.288, 21.374], [-40.77, 3.288, 23.772], [-36.786, 5.4, 23.772], [-32.803, 3.288, 23.772], [-28.819, 5.4, 23.772], [-24.836, 3.288, 23.772], [-44.753, 5.4, 23.772], [-42.097, 5.4, 25.385], [-38.114, 3.288, 25.385], [-34.13, 5.4, 25.385], [-30.147, 3.288, 25.385], [-26.163, 5.4, 25.385], [-22.18, 3.288, 25.385]]}, "work_of_adhesion_is_capped": "The calculated work to part is larger than the metal's own work of cohesion, so the work of adhesion is the latter. The work to part is the interface's, and a margin of under about 0.1 J/m² doesn't settle which would break first.", "run_times": ["search of a film's placings with PET-MAD (132 atoms): 63 s on 16 vCPUs (AMD EPYC).", "r²SCAN+rVV10 relaxation of a slab, 5 runs (36 to 132 atoms): 77 to 1,024 s each on 16 vCPUs (AMD EPYC, Intel Xeon)."]}